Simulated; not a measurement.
{"formula": "NdCo2As2", "space_group": "I4/mmm", "property": "plasma frequency and Fermi velocity", "method": {"name": "r²SCAN", "program": "Our DFT code and BoltzTraP2 26.3.1", "known_error": "In our tests on 28 metals, its plasma frequencies missed the measured ones by 13% in the median and were mostly too high, most of all in the magnets Fe and FeSn, at 1.7 and 2.6 times the measured."}, "notes": ["BoltzTraP2 interpolated the bands from 264 irreducible k-points. The sums over the Fermi surface are at 300 K, without spin–orbit coupling. The plasma frequency is Drude's, unscreened. All electrons are taken to have one mean free path λ, which isn't calculated. Correlations that make electrons heavier are left out.", "These are the figures of the magnetic order that is given, and can change much with that order.", "The remaining notes are on the crystal's structure and ground state.", "Nd is calculated as trivalent, with its 4f electrons held in the core, so their moment and levels are left out. Its PAW file is pslibrary's, regenerated with an added f projector that was set by agreement with VASP.", "r²SCAN puts the magnetic metals Cr, Fe and Co too low in energy beside many of their compounds, so one that has been made can seem unstable, most of all where that element is among its competing phases.", "r²SCAN can give a metal moments that are too large, or that the real one lacks, and can choose the wrong order."], "caution": "The crystal's structure or ground state is in some doubt; see the notes after the results.", "values": {"plasma_frequency_eV": 4.17, "rms_fermi_velocity_1e5_m_per_s": 5.4, "resistivity_times_mean_free_path_1e-16_ohm_m2": 16.0, "lowest_plasma_frequency_eV": 3.77, "highest_plasma_frequency_eV": 4.89, "resistivity_times_mean_free_path_along_best_axis_1e-16_ohm_m2": 11.6, "resistivity_times_mean_free_path_along_worst_axis_1e-16_ohm_m2": 19.6, "spin_polarisation_of_current_percent": 34}, "structure": {"cell": {"a": 4.041, "c": 10.109}, "sites": [["Nd", "2a", 0, 0, 0], ["Co", "4d", 0, 0.5, 0.25], ["As", "4e", 0, 0, 0.3635]], "relaxed_in": "r²SCAN", "starting_structure": "a calculated one from the Materials Project"}, "ground_state": {"method": "r²SCAN", "program": "our DFT code", "energy_above_hull_meV_per_atom": 65, "magnetic_order_without_4f_moments": "ferromagnetic", "kind_of_order_is_decided_in_this_method": false}, "notes_on_the_results": {"notes": ["The plasma frequency is 3.77 eV in the ab plane and 4.89 along c, with a root mean square of 4.17.", "The resistivity times λ is 19.6 × 10⁻¹⁶ Ω m² in the ab plane and 11.6 along c, with a harmonic mean of 16.0.", "The mean plasma frequency is 3.42 eV for the majority spin and 2.39 eV for the minority spin, which add in squares. In these sums the two spins have 0.19 and 0.19 states per eV and atom, with root-mean-square velocities of 6.20 and 4.42 × 10⁵ m/s. With one relaxation time, the current's spin polarisation is 34%, in favour of the majority spin.", "The remaining notes are on the crystal's structure and ground state.", "Learned potentials relaxed some other structures of this formula and put them higher, and DFT didn't calculate them, so one may still be lower.", "The magnetic order is undecided, since the lowest states are too close to rank with confidence."]}, "run_times": {"this_property": ["Our DFT code, r²SCAN single point with band energies (5 atoms, 1,152 k-points, bands at 89 k-points, spin-polarised): 22 s on 4 vCPUs (AMD EPYC).", "Our DFT code, r²SCAN single point with band energies, 2 runs (5 atoms, 1,152 k-points, spin-polarised): 12 s (bands at 320 k-points) and 17 s (bands at 264 k-points) on 16 vCPUs (AMD EPYC).", "BoltzTraP2, band interpolation and Boltzmann transport, 2 runs (5 atoms, 8 bands): 8 s (264 irreducible k-points) and 10 s (89 irreducible k-points) on 4 vCPUs.", "Together these used 10 vCPU-minutes."]}}